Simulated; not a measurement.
{"formula": "Nb4WMo3", "space_group": "P4/mmm", "property": "surface energy and work function", "of": {"face": "(1 0 0)", "terminations": ["WMo3, with 4 Nb at 1.61 Å beneath it as cut", "4 Nb, with WMo3 at 1.61 Å beneath it as cut"]}, "method": {"name": "r²SCAN on a slab", "program": "dft", "known_error": "In our r²SCAN tests, work functions were 0.2 eV too low on average and up to 0.7 (37 faces of 16 crystals), and five elements' mean surface energies within 21% of measurement; compounds' are untested."}, "notes": ["The surface stress is rough: in our test on one face of a metal, it went from 0.8 to 1.9 N/m with the mesh and the thickness.", "The slab's two sides differ, so its energy and stress are their means, and any pair of numbers is in the order of the terminations.", "The slab is bare and stoichiometric. A learned potential (PET-OMat) chose its cut and starting positions, from which r²SCAN relaxed it, with its middle held. A reconstruction may have been missed, and no other thickness was tried.", "The values leave out spin–orbit coupling."], "structure": {"cell": {"a": 3.22, "c": 12.898}, "sites": [["Nb", "2g", 0, 0, 0.1258], ["Nb", "2g", 0, 0, 0.3753], ["W", "1c", 0.5, 0.5, 0], ["Mo", "1d", 0.5, 0.5, 0.5], ["Mo", "2h", 0.5, 0.5, 0.2502]], "relaxed_in": "r²SCAN", "starting_structure": "a calculated one from the Alexandria database", "slab": {"atoms": 32, "thickness_A": 12.9, "surface_cell": {"a": 3.22, "b": 12.9, "gamma": 90.0}}}, "values": {"mean_surface_energy_J_per_m2": 3.39, "work_function_eV": [3.98, 3.77], "mean_tensile_surface_stress_averaged_over_directions_N_per_m": 2.4, "outer_atoms_move_out_from_slab_middle_A": [{"W": -0.27, "Mo": {"least": -0.06, "greatest": 0.07}}, {"Nb": {"least": -0.17, "greatest": -0.03}}]}, "ground_state": {"method": "r²SCAN", "program": "dft", "energy_above_hull_meV_per_atom": 9, "magnetic_order": "none"}, "notes_on_the_results": {"notes": ["The cut breaks 28.9 Nb–Mo (2.79 Å), 9.6 Nb–Nb (3.22 Å), 9.6 Nb–W (2.80 Å), 7.2 Mo–Mo (3.22 Å) and 2.4 W–W (3.22 Å) bonds per nm², for the two new faces together.", "Another cut of this face gives 3.36 J/m², as the mean of its two sides.", "Another cut of this face gives 3.37 J/m²."]}, "run_times": {"this_property": ["The learned potential PET-OMat, first guess at the structure, which DFT may not use (8 atoms): 7 s on 4 vCPUs (AMD EPYC).", "The learned potential PET-OMat, screening and relaxations of candidate slabs, 4 runs (at most 112 atoms): from 29 s (1 face) to 4.9 min (15 faces) on 16 vCPUs, summing to 6.5 min.", "r²SCAN relaxation in a fixed cell, 4 runs (cell with vacuum): from 47 s (40 atoms, 24 k-points, 4 steps) to 4.2 min (32 atoms, 36 k-points, 10 steps) on 16 vCPUs (Intel Xeon), summing to 7.3 min.", "r²SCAN relaxation in a fixed cell, 2 runs (8 atoms, 144 k-points, cell with vacuum, 4 steps): 36 to 40 s each on 4 vCPUs (Intel Xeon).", "r²SCAN single point, 4 runs (cell with vacuum): from 26 s to 2.5 min (both of those: 32 atoms, 85 k-points) on 16 vCPUs (Intel Xeon), summing to 5.1 min.", "r²SCAN single point, 5 runs (8 atoms): from 29 s (289 k-points, cell with vacuum) to 86 s (1,740 k-points) on 4 vCPUs (Intel Xeon), summing to 4.3 min.", "Together these used 5.4 vCPU-hours.", "These runs were for 6 cuts of its faces together."]}}